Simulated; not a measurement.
{"formula": "Ca4Al6O13", "space_group": "I-43m", "property": "effective masses", "method": {"name": "r²SCAN without spin–orbit coupling or phonons, as the bare bands' conductivity masses, averaged over each edge's carriers at 300 K", "program": "The DFT code and BoltzTraP2 26.3.1"}, "notes": ["The distance to the next band is the least at one k-point, among the states within 0.1 eV of the edge.", "A density-of-states mass gives the effective density of states at 300 K, and can lie under the conductivity mass where a band isn't parabolic.", "Values are capped at 50 mₑ. A heavier mass is only rough, and the interpolation's noise can make it far too light.", "The remaining notes are on the crystal's structure and ground state.", "The gap in r²SCAN is typically 20 to 30% too narrow, by our tests."], "caution": "Some of these results are doubtful; see the notes after them.", "values": {"electron_mass_mₑ": 0.48, "electron_density_of_states_mass_mₑ": 0.48, "effective_density_of_conduction_states_at_300_K_per_cm3": 8.3e+18, "conduction_bottom_at": "Γ", "distance_to_the_next_conduction_band_eV": 2.27, "hole_mass_mₑ": "over 50", "hole_density_of_states_mass_mₑ": 36, "effective_density_of_valence_states_at_300_K_per_cm3": 5.4e+21, "valence_top_at": "H", "distance_to_the_next_valence_band_eV": 0.0}, "structure": {"cell": {"a": 8.794}, "sites": [["Ca", "8c", 0.1538, 0.1538, 0.1538], ["Al", "12d", 0.25, 0.5, 0], ["O", "2a", 0, 0, 0], ["O", "24g", 0.1396, 0.1396, 0.41]], "relaxed_in": "r²SCAN", "starting_structure": "a calculated one from the Materials Project"}, "ground_state": {"method": "r²SCAN", "program": "dft", "energy_above_hull_meV_per_atom": 38, "magnetic_order": "none"}, "notes_on_the_results": {"notes": ["Holes, whose edge lies at H: 78 mₑ in all directions. Their density-of-states mass, with all bands and valleys, is 35.8 mₑ. Three bands meet at the edge.", "The remaining notes are on the crystal's structure and ground state.", "Learned potentials relaxed some other structures of this formula and put them higher, and DFT didn't calculate them, so one may still be lower."], "on_the_method": {"known_error": "We have no test on bands as narrow as its holes', whose masses depend strongly on the functional, and whose real carriers often hop as small polarons, while in our tests the electrons' masses of 12 semiconductors were 8% off HSE06's."}}, "run_times": {"this_property": ["r²SCAN single point with band energies, 2 runs (23 atoms, 3×3×3 k-mesh): 12 s (bands at 22 k-points) and 15 s (bands at 16 k-points) on 4 vCPUs (AMD EPYC).", "r²SCAN single point with band energies, 3 runs (23 atoms, 3×3×3 k-mesh): from 20 s (bands at 66 k-points) to 55 s (bands at 320 k-points) on 16 vCPUs (AMD EPYC), summing to 2.1 min.", "BoltzTraP2, band interpolation and Boltzmann transport (23 atoms, 11 bands, 68 irreducible k-points): 5 s on 4 vCPUs (AMD EPYC).", "Together these used 36 vCPU-minutes."]}}